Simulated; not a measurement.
{"formula": "BeSiN2", "space_group": "Pna2_1", "property": "band gap under pressure", "method": {"name": "r²SCAN, from cells of slightly less and more volume with the shape and atoms relaxed, at 0 K", "program": "dft", "known_error": "In our tests of r²SCAN on nine mostly stiff crystals without moments, the gap's dE/d ln V was on average 1.0 eV from the measured one and its dE/dP 7 meV per GPa, though a soft crystal's error per GPa can be many times that."}, "notes": ["The remaining notes are on the crystal's structure and ground state.", "The gap in r²SCAN is typically 20 to 30% too narrow, by our tests."], "caution": "Some of these results are doubtful; see the notes after them.", "values": {"gap_slope_with_pressure_meV_per_GPa": -3.7, "gap_slope_with_log_volume_eV": 0.86, "least_direct_gap_slope_with_log_volume_eV": 0.69, "hydrostatic_bulk_modulus_GPa": 236}, "structure": {"cell": {"a": 4.971, "b": 5.741, "c": 4.673}, "sites": [["Be", "4a", 0.083, 0.1252, 0], ["Si", "4a", 0.0851, 0.625, -0.0003], ["N", "4a", 0.0847, 0.1281, 0.3795], ["N", "4a", 0.079, 0.6221, 0.374]], "relaxed_in": "r²SCAN", "starting_structure": "a measured one from the Crystallography Open Database"}, "ground_state": {"method": "r²SCAN", "program": "dft", "energy_above_hull_meV_per_atom": 0, "band_gap_eV": 5.8, "magnetic_order": "none"}, "notes_on_the_results": {"notes": ["With 2% less and more volume (steps of 0.02 in ln V), and the shape and atoms relaxed, the pressure changes by +4.90 and −4.54 GPa, which is a bulk modulus of 236 GPa. Each 1% of volume changes a by 0.31%, b by 0.35% and c by 0.33%.", "The r²SCAN gap changes by −18 meV when squeezed and by +17 meV when stretched, so dE/d ln V is 0.86 eV and dE/dP is −3.7 meV per GPa.", "The least direct gap changes by −14 meV when squeezed and by +13 meV when stretched, so its dE/d ln V is 0.69 eV and its dE/dP is −2.9 meV per GPa.", "A slope of under 1 eV in the volume is within the method's error, so even its sign is unsure."]}, "run_times": {"this_property": ["r²SCAN relaxation in a fixed cell, 6 runs (16 atoms, 300 k-points): from 6 s (2 steps) to 22 s (5 steps) on 16 vCPUs, summing to 1.7 min.", "r²SCAN single point with band energies, 3 runs (16 atoms, 72 k-points): from 20 s (bands at 69 k-points) to 21 s (bands at 74 k-points) on 4 vCPUs (Intel Xeon), summing to 62 s.", "Together these used 31 vCPU-minutes."]}}